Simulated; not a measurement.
{"series": "Ions by the loss of X from La(NMe2)2X, in the gas", "what_changes": "the ligand X", "about": "These values are gathered from the members' own records, and the series may have further members that aren't given here. A pair of members is compared in the methods that have both. The methods disagree on it if two put it in opposite orders, each by more than any stated margin, and it's otherwise too close to tell if one is within that margin. Signs are counted likewise. A percentage is null where the mean size is within the margin. Agreement between methods doesn't show that they're right.", "quantities": [{"quantity": "the threshold at 0 K of dissociative attachment, with the electron on what is lost, in eV", "methods_and_checks": ["A threshold is the least energy that an electron has to bring for the parts at rest, with no barrier or resonance calculated, and a negative one means that the step gives out energy. Single points in PySCF, in a triple-zeta basis with diffuse functions (quadruple zeta for CCSD(T)), on ωB97X-D3(BJ) structures, with a shared spin–orbit shift and, unless the value is vertical, zero-point energy. A member may never have been made. Each ion has the lowest form that any start reached. Other isomers weren't searched for, and may lie lower. Thresholds of attachment aren't checked against measurements."], "members": [{"member": "e⁻ + LaH(NMe2)2 → La(NMe2)2 + H⁻ (X = H)", "ωB97M-V": 2.25, "PBE0-D3(BJ)": 2.19, "r²SCAN-D4": 2.13, "B2GP-PLYP-D3(BJ)": 2.27, "CCSD(T)": 2.12}, {"member": "e⁻ + La(NH2)(NMe2)2 → La(NMe2)2 + NH2⁻ (X = NH2, amido)", "ωB97M-V": 3.39, "PBE0-D3(BJ)": 3.3, "r²SCAN-D4": 3.24, "B2GP-PLYP-D3(BJ)": 3.28, "CCSD(T)": 3.19}, {"member": "e⁻ + La(NMe2)3 → La(NMe2)2 + NMe2⁻ (X = NMe2, dimethylamido)", "ωB97M-V": 3.0, "PBE0-D3(BJ)": 2.85, "r²SCAN-D4": 2.75, "B2GP-PLYP-D3(BJ)": 2.96}, {"member": "e⁻ + La(NMe2)2(OH) → La(NMe2)2 + OH⁻ (X = OH, hydroxo)", "ωB97M-V": 3.57, "PBE0-D3(BJ)": 3.41, "r²SCAN-D4": 3.4, "B2GP-PLYP-D3(BJ)": 3.4, "CCSD(T)": 3.37}], "agreement": {"margin": 0.05, "all methods": {"on_each_member's_sign": {"agree": 4, "disagree": 0}, "on_each_pair's_order": {"agree": 6, "disagree": 0}}, "PBE0-D3(BJ) against ωB97M-V": {"on_each_member's_sign": {"agree": 4, "disagree": 0}, "on_each_pair's_order": {"agree": 6, "disagree": 0}, "mean_difference": -0.115, "mean_absolute_difference_as_percent_of_the_mean_size": 3.8, "mean_absolute_difference_in_changes_between_members_as_percent_of_their_mean_size": 8.3}, "r²SCAN-D4 against ωB97M-V": {"on_each_member's_sign": {"agree": 4, "disagree": 0}, "on_each_pair's_order": {"agree": 6, "disagree": 0}, "mean_difference": -0.172, "mean_absolute_difference_as_percent_of_the_mean_size": 5.7, "mean_absolute_difference_in_changes_between_members_as_percent_of_their_mean_size": 9.4}, "B2GP-PLYP-D3(BJ) against ωB97M-V": {"on_each_member's_sign": {"agree": 4, "disagree": 0}, "on_each_pair's_order": {"agree": 6, "disagree": 0}, "mean_difference": -0.075, "mean_absolute_difference_as_percent_of_the_mean_size": 2.8, "mean_absolute_difference_in_changes_between_members_as_percent_of_their_mean_size": 14.7}, "CCSD(T) against ωB97M-V": {"on_each_member's_sign": {"agree": 3, "disagree": 0}, "on_each_pair's_order": {"agree": 3, "disagree": 0}, "mean_difference": -0.177, "mean_absolute_difference_as_percent_of_the_mean_size": 5.8, "mean_absolute_difference_in_changes_between_members_as_percent_of_their_mean_size": 5.3}}}, {"quantity": "the threshold at 0 K of dissociative ionisation, in eV", "methods_and_checks": ["A threshold is the least energy that an electron has to bring for the parts at rest, with no barrier or resonance calculated, and a negative one means that the step gives out energy. Single points in PySCF, in a triple-zeta basis with diffuse functions (quadruple zeta for CCSD(T)), on ωB97X-D3(BJ) structures, with a shared spin–orbit shift and, unless the value is vertical, zero-point energy. A member may never have been made. Each ion has the lowest form that any start reached. Other isomers weren't searched for, and may lie lower. The check that follows covers only the members that are marked as within it. On 16 measured thresholds of dissociative ionisation (of halomethanes, three hydrides and three carbonyls), ωB97M-V is off by a mean of 0.25 eV (2.1%), which passes the limit of 3% that was set beforehand, as do its trends."], "members": [{"member": "e⁻ + LaH(NMe2)2 → La(NMe2)2⁺ + H + 2 e⁻ (X = H)", "ωB97M-V": 7.55, "PBE0-D3(BJ)": 7.4, "r²SCAN-D4": 7.41, "B2GP-PLYP-D3(BJ)": 7.39, "CCSD(T)": 7.48}, {"member": "e⁻ + La(NH2)(NMe2)2 → La(NMe2)2⁺ + NH2 + 2 e⁻ (X = NH2, amido)", "ωB97M-V": 8.6, "PBE0-D3(BJ)": 8.46, "r²SCAN-D4": 8.37, "B2GP-PLYP-D3(BJ)": 8.55, "CCSD(T)": 8.55}, {"member": "e⁻ + La(NMe2)3 → La(NMe2)2⁺ + NMe2 + 2 e⁻ (X = NMe2, dimethylamido)", "ωB97M-V": 8.0, "PBE0-D3(BJ)": 7.87, "r²SCAN-D4": 7.75, "B2GP-PLYP-D3(BJ)": 8.04}, {"member": "e⁻ + La(NMe2)2(OH) → La(NMe2)2⁺ + OH + 2 e⁻ (X = OH, hydroxo)", "ωB97M-V": 9.81, "PBE0-D3(BJ)": 9.61, "r²SCAN-D4": 9.61, "B2GP-PLYP-D3(BJ)": 9.76, "CCSD(T)": 9.79}], "agreement": {"margin": 0.05, "all methods": {"on_each_member's_sign": {"agree": 4, "disagree": 0}, "on_each_pair's_order": {"agree": 6, "disagree": 0}}, "PBE0-D3(BJ) against ωB97M-V": {"on_each_member's_sign": {"agree": 4, "disagree": 0}, "on_each_pair's_order": {"agree": 6, "disagree": 0}, "mean_difference": -0.155, "mean_absolute_difference_as_percent_of_the_mean_size": 1.8, "mean_absolute_difference_in_changes_between_members_as_percent_of_their_mean_size": 3.0}, "r²SCAN-D4 against ωB97M-V": {"on_each_member's_sign": {"agree": 4, "disagree": 0}, "on_each_pair's_order": {"agree": 6, "disagree": 0}, "mean_difference": -0.205, "mean_absolute_difference_as_percent_of_the_mean_size": 2.4, "mean_absolute_difference_in_changes_between_members_as_percent_of_their_mean_size": 4.9}, "B2GP-PLYP-D3(BJ) against ωB97M-V": {"on_each_member's_sign": {"agree": 4, "disagree": 0}, "on_each_pair's_order": {"agree": 6, "disagree": 0}, "mean_difference": -0.055, "mean_absolute_difference_as_percent_of_the_mean_size": 0.9, "mean_absolute_difference_in_changes_between_members_as_percent_of_their_mean_size": 8.1}, "CCSD(T) against ωB97M-V": {"on_each_member's_sign": {"agree": 3, "disagree": 0}, "on_each_pair's_order": {"agree": 3, "disagree": 0}, "mean_difference": -0.0467, "mean_absolute_difference_as_percent_of_the_mean_size": 0.5, "mean_absolute_difference_in_changes_between_members_as_percent_of_their_mean_size": 2.2}}}, {"quantity": "the threshold at 0 K of dissociative attachment, with the electron on what remains, in eV", "methods_and_checks": ["A threshold is the least energy that an electron has to bring for the parts at rest, with no barrier or resonance calculated, and a negative one means that the step gives out energy. Single points in PySCF, in a triple-zeta basis with diffuse functions (quadruple zeta for CCSD(T)), on ωB97X-D3(BJ) structures, with a shared spin–orbit shift and, unless the value is vertical, zero-point energy. A member may never have been made. Each ion has the lowest form that any start reached. Other isomers weren't searched for, and may lie lower. Thresholds of attachment aren't checked against measurements."], "members": [{"member": "e⁻ + LaH(NMe2)2 → La(NMe2)2⁻ + H (X = H)", "ωB97M-V": 2.41, "PBE0-D3(BJ)": 2.26, "r²SCAN-D4": 2.37, "B2GP-PLYP-D3(BJ)": 2.21, "CCSD(T)": 2.1}, {"member": "e⁻ + La(NH2)(NMe2)2 → La(NMe2)2⁻ + NH2 (X = NH2, amido)", "ωB97M-V": 3.47, "PBE0-D3(BJ)": 3.33, "r²SCAN-D4": 3.33, "B2GP-PLYP-D3(BJ)": 3.36, "CCSD(T)": 3.17}, {"member": "e⁻ + La(NMe2)3 → La(NMe2)2⁻ + NMe2 (X = NMe2, dimethylamido)", "ωB97M-V": 2.87, "PBE0-D3(BJ)": 2.73, "r²SCAN-D4": 2.71, "B2GP-PLYP-D3(BJ)": 2.85}, {"member": "e⁻ + La(NMe2)2(OH) → La(NMe2)2⁻ + OH (X = OH, hydroxo)", "ωB97M-V": 4.68, "PBE0-D3(BJ)": 4.47, "r²SCAN-D4": 4.57, "B2GP-PLYP-D3(BJ)": 4.57, "CCSD(T)": 4.41}], "agreement": {"margin": 0.05, "all methods": {"on_each_member's_sign": {"agree": 4, "disagree": 0}, "on_each_pair's_order": {"agree": 6, "disagree": 0}}, "PBE0-D3(BJ) against ωB97M-V": {"on_each_member's_sign": {"agree": 4, "disagree": 0}, "on_each_pair's_order": {"agree": 6, "disagree": 0}, "mean_difference": -0.16, "mean_absolute_difference_as_percent_of_the_mean_size": 4.8, "mean_absolute_difference_in_changes_between_members_as_percent_of_their_mean_size": 3.0}, "r²SCAN-D4 against ωB97M-V": {"on_each_member's_sign": {"agree": 4, "disagree": 0}, "on_each_pair's_order": {"agree": 6, "disagree": 0}, "mean_difference": -0.112, "mean_absolute_difference_as_percent_of_the_mean_size": 3.4, "mean_absolute_difference_in_changes_between_members_as_percent_of_their_mean_size": 5.3}, "B2GP-PLYP-D3(BJ) against ωB97M-V": {"on_each_member's_sign": {"agree": 4, "disagree": 0}, "on_each_pair's_order": {"agree": 6, "disagree": 0}, "mean_difference": -0.11, "mean_absolute_difference_as_percent_of_the_mean_size": 3.3, "mean_absolute_difference_in_changes_between_members_as_percent_of_their_mean_size": 7.3}, "CCSD(T) against ωB97M-V": {"on_each_member's_sign": {"agree": 3, "disagree": 0}, "on_each_pair's_order": {"agree": 3, "disagree": 0}, "mean_difference": -0.293, "mean_absolute_difference_as_percent_of_the_mean_size": 8.3, "mean_absolute_difference_in_changes_between_members_as_percent_of_their_mean_size": 1.8}}}]}